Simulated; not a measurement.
{"material": "amorphous Si₈₅Mg₉Al₆ oxide", "family": "silicate glasses and oxynitrides", "design": {"base": "Si", "second": "Mg", "second_percent": 9, "third": "Al", "third_percent": 6, "fourth": null, "fourth_percent": 0, "nitrogen": 0}, "nominal_atomic_percent": {"Al": 2.08, "Mg": 3.12, "O": 65.28, "Si": 29.51}, "method": "The learned potential PET-MAD-S 1.6 cooled 6 melts of about 99 atoms (starting temperature 4100 to 4500 K) at 90 to 99 K/ps, with its pressure corrected to DFT's, to 45% of their starting temperature, and then to 300 K in a few ps. r²SCAN+rVV10 then relaxed each glass's atoms and volume at 0 K. Springs kept the hot anions from pairing. So fast a quench leaves more disorder than a real glass has, and the composition may really crystallise or unmix. VASP then calculated the cells in r²SCAN+rVV10 at one k-point, without spin. A cell counts as relaxed if no force is over 0.15 eV/Å. A learned potential proposes how the ions follow a strain or a field, and directions in which it slides are pinned. That can leave one cell's modulus a fifth too high. The moduli are Voigt's averages, an upper bound. Neighbours are counted within 1.32 times the cation's usual distance to its three nearest anions, and their means are over the cations. The mean bond length averages each kind of bond's median. The formation energy is from the elements' crystals and molecules, whose runs had their own cutoff and k-meshes, with no correction. The electrons' responses are plain r²SCAN's. The spectrum is of independent electrons on a finer mesh, with the empty bands raised by HSE06's shift. Tauc's line is fitted where α is 30,000 to 200,000 per cm, and no gap is given where it ends well below the cells' lowest transitions. The index is at 633 nm, from ε∞ in a finite field, with that spectrum's dispersion.", "check_against_measurements": {"summary": "Against measurements on dense films and bulk glasses of oxides and oxynitrides, this method's mean error, and its root-mean-square error in a change, were: density 1% low and 5% (45 cases); Young's modulus 18% low and 21% (29 cases); index 1% high and 3% (34 cases); dielectric constant κ 3% low and 37% (76 cases); Tauc gap 13% low and 23% (31 cases, and 1 with no value). Over amorphous materials of all sorts, they were 1% high and 2% for 50 bond lengths, and 1% high and 13% for 53 coordination numbers. No formation energy or thermal conductivity was compared.", "properties": {"density": {"bar": "met", "least_change_taken_as_resolved": "12%"}, "Young's modulus": {"bar": "missed, with an error in a change of 21% (23% among films), against a bar of 11% and 64% for predicting no change", "least_change_taken_as_resolved": "26%"}, "refractive index": {"bar": "missed, with an error in a change of 4.1% among films, against a bar of 3.5% and 19% for predicting no change", "least_change_taken_as_resolved": "7%"}, "dielectric constant κ": {"bar": "missed, with an error in a change of 37% (45% among films), against a bar of 15% and 90% for predicting no change", "least_change_taken_as_resolved": "57%"}, "Tauc gap": {"bar": "missed, with an error in a change of 23%, against a bar of 9% and 39% for predicting no change", "least_change_taken_as_resolved": "26%"}, "mean bond length": {"bar": "missed, with an error in a change of 2.7% among films, against a bar of 2% and 22% for predicting no change", "least_change_taken_as_resolved": "4%"}, "mean coordination number": {"bar": "missed, with an error in a change of 13% (15% among films), against a bar of 10% and 69% for predicting no change", "least_change_taken_as_resolved": "17%"}}}, "density_g_per_cm3": {"mean": 2.378, "standard_error": 0.054, "cells": 6}, "youngs_modulus_gpa": {"mean": 74.82, "standard_error": 4.597, "cells": 6}, "refractive_index": {"mean": 1.49, "standard_error": 0.008, "cells": 4}, "static_dielectric_constant": {"mean": 4.336, "standard_error": 0.112, "cells": 4}, "tauc_gap_ev": {"mean": 7.071, "standard_error": 0.04, "cells": 4}, "mean_coordination": {"mean": 4.053, "standard_error": 0.018, "cells": 6}, "mean_bond_length_angstrom": {"mean": 1.674, "standard_error": 0.004, "cells": 6}, "formation_energy_ev_per_atom": {"mean": -2.964, "standard_error": 0.006, "cells": 6}, "reuss_lower_bound_on_youngs_modulus_gpa": 66.771, "neighbours": {"Al": {"O": {"number": 3.917, "median_distance_angstrom": 1.743}}, "Mg": {"O": {"number": 4.526, "median_distance_angstrom": 2.061}}, "O": {"Al": {"number": 0.121, "median_distance_angstrom": 1.743}, "Mg": {"number": 0.222, "median_distance_angstrom": 2.061}, "Si": {"number": 1.814, "median_distance_angstrom": 1.622}}, "Si": {"O": {"number": 4.011, "median_distance_angstrom": 1.622}}}, "spectrum": {"note": "Near and below the gap it includes the defect states that so fast a quench leaves.", "photon_energy_ev": [6.1, 6.6, 7.1, 7.6, 8.1, 8.6, 9.1, 9.6, 10.1], "epsilon_2": [0.002, 0.016, 0.045, 0.077, 0.147, 0.291, 0.47, 0.676, 0.919]}, "notes_on_the_results": {"remarks": ["HSE06's highest filled and lowest empty levels at Γ, which may be a defect's, lie 6.18, 5.85, 6.24, 6.18 eV apart in the cells. It puts the six levels on each side of the gap 1.14 eV further apart, on average, than r²SCAN does.", "Tauc's line is fitted to the cells' mean r²SCAN spectrum of independent electrons, raised by that much, where α is 30,000 to 200,000 cm⁻¹. α first reaches 10,000 cm⁻¹ at 7.15 eV and 100,000 cm⁻¹ at 8.90 eV.", "The cells' own indices are 1.493, 1.471, 1.511, 1.485, and those cells' mean density is 2.324 g/cm³."]}, "run_times": ["melt and quench on the learned potential PET-MAD-S 1.6 (with VASP's single points, to correct its pressure), 6 runs (98 to 101 atoms): 2,802 to 8,162 s each on 4 vCPUs (AMD EPYC, Intel Xeon).", "r²SCAN+rVV10 relaxation in VASP, 6 runs (98 to 101 atoms): 213 to 721 s each on 16 vCPUs (AMD EPYC, Intel Xeon).", "r²SCAN response to a field in VASP, 4 runs (98 to 101 atoms): 830 to 1,551 s each on 16 vCPUs (AMD EPYC, Intel Xeon).", "r²SCAN response to a field in VASP (again, by damped steps, as the Born charges had missed their sum rule), 3 runs (98 to 101 atoms): 1,758 to 3,102 s each on 16 vCPUs (AMD EPYC).", "r²SCAN+rVV10 force constants in VASP, 4 runs (98 to 101 atoms): 438 to 857 s each on 16 vCPUs (AMD EPYC, Intel Xeon).", "r²SCAN+rVV10 elastic constants in VASP, 6 runs (98 to 101 atoms): 846 to 1,231 s each on 16 vCPUs (AMD EPYC).", "HSE06 levels in VASP, 4 runs (98 to 101 atoms): 142 to 183 s each on 16 vCPUs (AMD EPYC, Intel Xeon).", "r²SCAN optical spectrum in VASP, 4 runs (98 to 101 atoms): 444 to 1,250 s each on 16 vCPUs (AMD EPYC)."]}